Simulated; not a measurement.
{"formula": "BaCuSF", "space_group": "P4/nmm", "property": "relaxed structure and ground state", "method": {"name": "BLYP", "program": "dft", "in_general": "The crystal is relaxed with density functional theory in a plane-wave PAW code, using BLYP, a GGA functional, with spin. DFT starts from a learned potential's guess (PET-MAD or PET-OMat) where that lies near the starting structure, and from the starting structure too where the guess goes far. A few collinear magnetic orders are tried wherever a moment survives, and the relaxation keeps the starting symmetry unless such an order lowers it. All this is at 0 K, for perfectly ordered crystals, without zero-point energy, spin–orbit coupling, a Hubbard U or long-range dispersion forces."}, "structure": {"origin_choice": 2, "cell": {"a": 4.217, "c": 9.274}, "sites": [["Ba", "2c", 0.25, 0.25, 0.324], ["Cu", "2a", 0.75, 0.25, 0], ["S", "2c", 0.25, 0.25, 0.8547], ["F", "2b", 0.75, 0.25, 0.5]], "relaxed_in": "BLYP", "starting_structure": "a calculated one from the Materials Project", "before_relaxation": {"space_group": "P4/nmm", "origin_choice": 2, "cell": {"a": 4.13, "c": 9.106}, "sites": [["Ba", "2c", 0.25, 0.25, 0.3199], ["Cu", "2a", 0.75, 0.25, 0], ["S", "2c", 0.25, 0.25, 0.8565], ["F", "2b", 0.75, 0.25, 0.5]]}}, "values": {"volume_Å3_per_atom": 20.61, "density_g_per_cm3": 5.07, "formation_energy_eV_per_atom": -2.118, "band_gap_eV": 1.5, "least_direct_gap_eV": 1.5, "magnetic_order": "none"}, "notes_on_the_results": {"notes": ["Relaxed BaCuSF: space group P4/nmm, 8 atoms in the primitive cell, 20.61 Å³ per atom, 5.07 g/cm³", "Neighbours: Ba has 4 F at 2.67 Å and 4 S at 3.41 Å [BaF₄S₄ square antiprism]. Cu has 4 S at 2.50 Å and 4 Cu at 2.98 Å [CuS₄ tetrahedron, angles 107 to 115°]. S has 4 Cu at 2.50 Å and 4 Ba at 3.41 Å. F has 4 Ba at 2.67 Å. The shortest Ba–Cu distance is 3.67 Å.", "Formation energy: −2.118 eV per atom, from bcc Ba (space group Im-3m), fcc Cu (space group Fm-3m), orthorhombic S₈ (space group Fddd) and F₂ molecules.", "Magnetism: no moments survive from a start with parallel spins.", "Band gap (BLYP): 1.50 eV, direct, at Γ."]}, "run_times": {"this_calculation": ["BLYP single point, 2 runs (8 atoms): 5 s (64 k-points, spin-polarised) and 6 s (256 k-points) on 4 vCPUs (AMD EPYC).", "BLYP relaxation (8 atoms, 64 k-points, 6 steps): 7 s on 4 vCPUs (AMD EPYC).", "BLYP single point with band energies, 2 runs (8 atoms, 64 k-points): 4 s (bands at 3 k-points) and 9 s (bands at 58 k-points) on 4 vCPUs (AMD EPYC).", "Together these used 2.1 vCPU-minutes."]}}